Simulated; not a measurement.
{"molecule": "APTES", "what": "The cross section and rate for the ionisation of (3-aminopropyl)triethoxysilane by electrons, with its polarisability, in the gas", "formula": "C9H23NO3Si", "smiles": "NCCC[Si](OCC)(OCC)OCC", "about": "Each species is calculated as one molecule in vacuum, in its lowest form found. Molecules are chosen to fill series, and some have never been made.", "method": {"structure": "The lowest form found of the neutral, a singlet, from starts that the learned potential OrbMol-v2 proposed. It was relaxed in ωB97X-D3(BJ), in PySCF.", "cross_section": "The binary-encounter-Bethe (BEB) model of Kim and Rudd (Phys. Rev. A 50, 3954), a formula with no fitted constant, on the binding and kinetic energies of Hartree–Fock orbitals from PySCF 2.15.1. Those are in def2-TZVP. The level with the largest share (100%) of the orbital that ωB97X-D3(BJ)'s ion lacks is moved to ωB97M-V's vertical ionisation energy, as is any that lies above that, and the others keep Hartree–Fock's energies, which are often too deep. The rates depend strongly on those levels, so they're rougher than the peak. It's the total over all the ions that a collision gives, but leaves out excitation followed by autoionisation. Orbitals of like energies are listed together. Atoms beyond Ne have that basis uncontracted, and SBKJC core potentials, after Huo and Kim (Chem. Phys. Lett. 319, 576). Ionisation from those cores is left out.", "on_G₀W₀'s_levels": "The same sum, on ωB97X-D3(BJ)'s orbitals in that basis, with their binding energies from PySCF's G₀W₀ (density-fitted, by analytic continuation), and with no level moved. Each estimates a band of the photoelectron spectrum, without spin–orbit coupling, though beyond about 20 eV a real band often breaks up into satellites. Levels that DFT puts deeper than 40 eV only keep DFT's energies, and are marked so. A level's make-up is Löwdin's, in the free atoms' orbitals.", "dipole_and_polarisability": "ωB97M-V without its VV10 term, in PySCF, with all electrons in x2c-TZVPPall and diffuse functions. The polarisability is the electronic part alone, from the dipole in small static fields."}, "checks_against_measurements": ["On 13 measured peak cross sections of main-group molecules (etchants, CO2 and halides of Si, Ga, Ge and Sn), BEB on Hartree–Fock's levels is off by a mean of 1.54 Å² (20.6%), and it misses the limits that were set beforehand (20% in values, 50% in their differences, and 85% of those with the right sign). Its mean signed error is -9.8%, and its largest is 3.71 Å². Its differences between related molecules are 38% off, and 10 of the 11 that are clearly not zero have the right sign. On those 13, BEB on G₀W₀'s levels is off by 22.7%, and misses the limits too. On 7 more (alcohols, oxides of nitrogen and C2H2), which are too few to judge, the two are off by 12.5% and 20.6%, or 16.1% and 19.5% with a rough value for SiMe4.", "The rates, and the cross sections away from the peak, aren't checked.", "On 240 measured photoelectron bands up to 20 eV, of 50 small closed-shell molecules with no metal (matched in order), G₀W₀ is off by a mean of 0.24 eV (1.6%) and at most 1.0 eV, which passes the limit of 3% that was set beforehand. On 58 measured first bands of closed shells, many with heavy atoms, G₀W₀ is off by a mean of 0.15 eV (1.3%) and at most 0.5 eV, which passes the limit of 3% that was set beforehand. Radicals' aren't checked.", "On 16 measured polarisabilities (of hydrides, halides, three metallocenes and OsO4), ωB97M-V is off by a mean of 0.31 Å³ (3.6%), which passes the limit of 6% that was set beforehand, as do its trends. Its mean signed error is -2.2%, and its largest is 0.93 Å³. Its differences between related molecules are 11% off, and 23 of the 23 that are clearly not zero have the right sign."], "vertical_ionisation_energy_eV": {"ωB97M-V": 8.86, "PBE0-D3(BJ)": 8.56, "r²SCAN-D4": 8.18, "B2GP-PLYP-D3(BJ)": 8.84}, "Hartree–Fock_orbitals_[binding_eV,kinetic_eV,electrons]": [[10.1, 44.2, 2, "moved to the ionisation energy"], [11.3, 41.6, 2], [12.1, 52.0, 4], [12.5, 44.8, 4], [12.9, 37.6, 4], [13.2, 37.7, 2], [13.5, 33.6, 4], [14.3, 34.3, 6], [14.6, 33.8, 4], [15.0, 36.5, 2], [15.3, 34.1, 2], [15.7, 39.6, 4], [16.1, 35.8, 2], [16.3, 39.9, 2], [16.5, 29.4, 2], [17.3, 34.8, 4], [17.9, 31.7, 4], [18.0, 38.1, 2], [18.5, 37.9, 2], [19.6, 38.9, 2], [21.3, 35.1, 2], [22.9, 38.6, 6], [24.5, 36.1, 2], [27.5, 39.2, 6], [27.9, 36.5, 2], [31.7, 45.8, 2], [36.4, 70.1, 4], [37.2, 64.8, 2], [305.8, 436.0, 18], [422.3, 601.9, 2], [559.0, 794.3, 6]], "BEB_cross_section_Å²": {"10 eV": 0.164, "12 eV": 0.513, "15 eV": 2.57, "20 eV": 8.96, "30 eV": 19.7, "50 eV": 29.4, "70 eV": 32.1, "100 eV": 31.9, "200 eV": 26.0, "500 eV": 15.5, "1000 eV": 9.46}, "its_peak": {"eV": 81, "Å²": 32.3}, "BEB_rate_coefficient_for_Maxwellian_electrons_m³_per_s": {"kT = 2 eV": {"value": 4.5e-16, "with_the_methods'_highest_and_lowest_ionisation_energies": [4.5e-16, 5.7e-16]}, "kT = 3 eV": {"value": 4.2e-15, "with_the_methods'_highest_and_lowest_ionisation_energies": [4.2e-15, 4.7e-15]}, "kT = 5 eV": {"value": 3.2e-14, "with_the_methods'_highest_and_lowest_ionisation_energies": [3.2e-14, 3.4e-14]}, "kT = 10 eV": {"value": 1.9e-13, "with_the_methods'_highest_and_lowest_ionisation_energies": [1.9e-13, 2e-13]}}, "on_G₀W₀'s_levels": {"G₀W₀_levels_[binding_eV,kinetic_eV,electrons,make-up]": [[9.1, 45.4, 2, "74% N 2p"], [10.3, 49.2, 2, "43% O 2p, 34% C 2p"], [10.5, 58.2, 2, "71% O 2p"], [10.9, 55.0, 2, "60% O 2p, 21% C 2p"], [11.2, 49.5, 2, "51% O 2p, 24% C 2p"], [11.4, 47.8, 2, "45% O 2p, 25% C 2p"], [11.9, 40.8, 4, "37% C 2p, 29% H 1s"], [12.2, 36.3, 2, "52% C 2p, 28% H 1s"], [12.6, 34.2, 4, "54% C 2p, 29% H 1s"], [13.4, 34.5, 6, "47% C 2p, 33% H 1s"], [13.7, 33.9, 4, "48% C 2p, 32% H 1s"], [13.9, 33.8, 2, "50% C 2p, 30% H 1s"], [14.3, 40.6, 2, "52% C 2p, 22% O 2p"], [14.4, 36.5, 4, "55% C 2p"], [14.8, 36.5, 4, "50% C 2p"], [15.3, 28.8, 2, "61% C 2p, 24% H 1s"], [16.0, 32.9, 4, "52% C 2p, 22% H 1s"], [16.5, 31.4, 4, "42% C 2p, 22% H 1s"], [16.5, 37.9, 2, "41% C 2p, 32% O 2p"], [16.9, 36.6, 2, "37% C 2p, 34% O 2p"], [17.8, 38.2, 2, "33% O 2p, 33% C 2p"], [19.2, 36.2, 2, "31% H 1s, 29% C 2s"], [20.6, 39.9, 6, "31% C 2s, 29% H 1s"], [21.6, 36.9, 2, "39% C 2s, 25% H 1s"], [24.1, 39.8, 8, "51% C 2s, 25% H 1s"], [27.4, 46.2, 2, "44% N 2s, 23% H 1s"], [30.8, 70.2, 4, "65% O 2s"], [31.6, 64.1, 2, "62% O 2s"], [279.9, 435.5, 18, "99% C 1s", "DFT's"], [391.1, 601.4, 2, "100% N 1s", "DFT's"], [522.6, 793.8, 6, "100% O 1s", "DFT's"]], "BEB_cross_section_Å²": {"10 eV": 0.12, "12 eV": 0.892, "15 eV": 4.15, "20 eV": 12.0, "30 eV": 24.1, "50 eV": 34.5, "70 eV": 37.0, "100 eV": 36.3, "200 eV": 29.2, "500 eV": 17.3, "1000 eV": 10.5}, "its_peak": {"eV": 77, "Å²": 37.1}, "BEB_rate_coefficient_for_Maxwellian_electrons_m³_per_s": {"kT = 2 eV": 6.7e-16, "kT = 3 eV": 6e-15, "kT = 5 eV": 4.3e-14, "kT = 10 eV": 2.4e-13}, "agreement": "Its first level, at 9.09 eV, is 3% above ωB97M-V's vertical ionisation energy. Its peak is 15% above that on Hartree–Fock's levels, and its rate at kT = 3 eV is 42% above theirs."}, "in_ωB97M-V": {"dipole_moment_D": 2.25, "mean_polarisability_Å³": 22.9}, "atoms_in_ωB97X-D3(BJ)_Å": "N 0.000 0.000 0.000; C -0.035 -1.093 -0.969; C 0.213 -0.716 -2.437; C -0.702 0.393 -2.981; Si -2.520 0.156 -2.713; O -2.911 0.554 -1.175; C -4.011 0.038 -0.428; C -3.596 -1.147 0.427; O -3.271 1.136 -3.795; C -4.615 1.583 -3.675; C -5.615 0.535 -4.143; O -3.015 -1.402 -2.906; C -2.975 -2.066 -4.163; C -3.808 -3.333 -4.093; H 0.855 0.539 -0.089; H -0.781 0.628 -0.154; H 0.709 -1.850 -0.668; H -1.018 -1.580 -0.879; H 1.268 -0.410 -2.558; H 0.090 -1.628 -3.047; H -0.537 0.523 -4.064; H -0.442 1.367 -2.530; H -4.381 0.862 0.205; H -4.832 -0.252 -1.107; H -2.742 -0.879 1.068; H -3.305 -1.996 -0.209; H -4.433 -1.465 1.070; H -4.706 2.494 -4.288; H -4.821 1.874 -2.630; H -5.550 -0.377 -3.528; H -5.422 0.257 -5.191; H -6.642 0.927 -4.073; H -3.356 -1.398 -4.956; H -1.927 -2.311 -4.418; H -3.430 -3.999 -3.302; H -3.774 -3.873 -5.052; H -4.858 -3.091 -3.865", "run_times": ["ωB97X-D3(BJ) relaxations of a neutral species, with its vibrations, and its single points in four functionals and with spin–orbit coupling, and its ions at that structure, its Hartree–Fock orbitals and its dipole in small fields, in PySCF (37 atoms): 3,242 s on 16 vCPUs (AMD EPYC).", "ωB97X-D3(BJ) single points of a neutral and its cation, with the neutral's Hartree–Fock orbitals and G0W0 levels, in PySCF (37 atoms): 691 s on 32 vCPUs (Intel Xeon)."]}